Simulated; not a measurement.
{"formula": "Cs2VCl4F2", "space_group": "C2/m", "property": "band gap", "method": {"name": "HSE06, without phonons or spin–orbit coupling", "program": "dft", "known_error": "In our tests on 44 magnetic insulators of 3d metals, HSE06 missed the measured gap, mostly an edge of absorption, by 0.7 eV on average, and was usually too wide."}, "notes": ["Whether the gap is direct is judged in the zone of the magnetic cell, which is twice as large as the crystal's primitive cell and folds its bands.", "Excitations within a partly filled d shell can absorb light far below this gap.", "The remaining notes are on the crystal's structure and ground state.", "r²SCAN+U+rVV10 can choose the wrong magnetic order, or give one to a crystal that really has none.", "A U can give moments to a compound with one d electron that really has none, as it does the metal SrVO₃, and VO₂, whose ions really pair."], "values": {"band_gap_eV": 3.06, "gap_type": "direct", "least_direct_gap_eV": 3.06, "sizes_of_the_largest_moments_within_atomic_spheres_μB": {"V": 0.75}}, "structure": {"cell": {"a": 12.121, "b": 7.087, "c": 7.148, "beta": 126.51}, "sites": [["Cs", "4i", 0.2492, 0, 0.7784], ["V", "2a", 0, 0, 0], ["Cl", "8j", 0.0186, 0.2346, 0.2507], ["F", "4i", 0.1816, 0, 0.1536]], "relaxed_in": "r²SCAN+U+rVV10 (U = 1 eV on V)", "starting_structure": "a calculated one, made by putting other elements into a structure from the Materials Project or the Crystallography Open Database and relaxing it with the learned potential PET-OMat"}, "ground_state": {"method": "r²SCAN+U+rVV10", "program": "dft", "energy_above_hull_meV_per_atom": 0, "band_gap_eV": 1.65, "magnetic_order": "antiferromagnetic"}, "run_times": {"this_property": ["HSE06 single point with band energies (18 atoms, 18 k-points, bands at 7 k-points, spin-polarised): 92 s on 16 vCPUs (Intel Xeon)."]}}